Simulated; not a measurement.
{"formula": "Ca2Ge", "space_group": "Pnma", "property": "relaxed structure and ground state", "method": {"name": "r²SCAN", "program": "dft", "in_general": "The crystal is relaxed with density functional theory in a plane-wave PAW code, using r²SCAN, a meta-GGA functional, with spin. DFT starts from a learned potential's guess (PET-MAD or PET-OMat) where that lies near the starting structure, and from the starting structure too where the guess goes far. A few collinear magnetic orders are tried wherever a moment survives, and the relaxation keeps the starting symmetry unless such an order lowers it. All this is at 0 K, for perfectly ordered crystals, without zero-point energy, spin–orbit coupling, a Hubbard U or long-range dispersion forces.", "caveats": ["This is the usual orthorhombic Ca₂Ge. A hexagonal structure has also been reported, whose bonds are implausible."]}, "structure": {"cell": {"a": 7.654, "b": 4.832, "c": 9.015}, "sites": [["Ca", "4c", 0.0188, 0.25, 0.1768], ["Ca", "4c", 0.1531, 0.25, 0.5757], ["Ge", "4c", 0.2536, 0.25, 0.8966]], "relaxed_in": "r²SCAN", "starting_structure": "a calculated one from the Materials Project", "before_relaxation": {"space_group": "Pnma", "cell": {"a": 7.649, "b": 4.851, "c": 9.014}, "sites": [["Ca", "4c", 0.0182, 0.25, 0.1783], ["Ca", "4c", 0.1544, 0.25, 0.5762], ["Ge", "4c", 0.2535, 0.25, 0.8978]]}}, "values": {"volume_Å3_per_atom": 27.79, "density_g_per_cm3": 3.04, "formation_energy_eV_per_atom": -0.724, "cohesive_energy_eV_per_atom": 3.41, "band_gap_eV": 0.6, "least_direct_gap_eV": 0.6, "magnetic_order": "none"}, "notes_on_the_results": {"notes": ["Relaxed Ca₂Ge: space group Pnma, 12 atoms in the primitive cell, 27.79 Å³ per atom, 3.04 g/cm³", "Neighbours: Ca1 has 5 Ge (1 at 3.10, 2 at 3.26 and 2 at 3.58 Å) and 6 Ca at 3.54 to 3.74 Å. Ca2 has 4 Ge (3 at 2.99 and 1 at 3.07 Å) and 8 Ca at 3.54 to 3.74 Å. Ge has 9 Ca at 2.99 to 3.58 Å.", "Formation energy: −0.724 eV per atom, from fcc Ca (space group Fm-3m) and Ge (space group Fd-3m).", "Magnetism: no moments survive from a start with parallel spins.", "Band gap (r²SCAN): 0.60 eV, direct, at Γ."]}, "run_times": {"this_calculation": ["r²SCAN single point, 2 runs (12 atoms): 17 s (120 k-points) and 18 s (45 k-points, spin-polarised) on 4 vCPUs (Intel Xeon).", "r²SCAN relaxation (12 atoms, 60 k-points, 5 steps): 12 s on 16 vCPUs (Intel Xeon).", "r²SCAN single point with band energies (12 atoms, 72 k-points, bands at 87 k-points): 39 s on 16 vCPUs (Intel Xeon).", "r²SCAN single point with band energies (12 atoms, 72 k-points, bands at 4 k-points): 13 s on 4 vCPUs (Intel Xeon).", "Together these used 17 vCPU-minutes."]}}